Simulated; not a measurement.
{"formula": "Ca3ZrPd4", "space_group": "P4/mmm", "property": "electric field gradients and quadrupole couplings", "method": {"name": "r²SCAN", "program": "our DFT code", "known_error": "In our tests on 74 crystals, 83 quadrupole couplings of various elements lay typically 10% from the measured ones, and within 25% four times in five, though small ones can be far off."}, "notes": ["The gradients are for atoms at rest. Vzz is the tensor's principal value of largest size. A coupling is the size of eQVzz/h, for the isotope's tabulated quadrupole moment Q (Stone, IAEA, INDC(NDS)-0833, 2021). A site's number counts its element's sites in the structure's order."], "caution": "Some of these results are doubtful; see the notes after them.", "values": {"sites": {"Ca1": {"Vzz_1e21_V_per_m2": -1.26, "asymmetry": 0.0, "Vzz_axis": "along c", "isotope": "43Ca", "quadrupole_coupling_size_MHz": 1.24, "highest_NQR_line_MHz": 0.267}, "Ca2": {"Vzz_1e21_V_per_m2": -1.67, "asymmetry": 0.0, "Vzz_axis": "along c", "isotope": "43Ca", "quadrupole_coupling_size_MHz": 1.65, "highest_NQR_line_MHz": 0.353}, "Zr": {"Vzz_1e21_V_per_m2": 5.26, "asymmetry": 0.0, "isotope": "91Zr", "quadrupole_coupling_size_MHz": 22.4, "highest_NQR_line_MHz": 6.71}, "Pd1": {"Vzz_1e21_V_per_m2": 4.08, "asymmetry": 0.0, "isotope": "105Pd", "quadrupole_coupling_size_MHz": 65.2, "highest_NQR_line_MHz": 19.5}, "Pd2": {"Vzz_1e21_V_per_m2": -5.91, "asymmetry": 0.0, "isotope": "105Pd", "quadrupole_coupling_size_MHz": 94.4, "highest_NQR_line_MHz": 28.3}}}, "structure": {"cell": {"a": 3.426, "c": 14.313}, "sites": [["Ca", "1a", 0, 0, 0], ["Ca", "2g", 0, 0, 0.2514], ["Zr", "1b", 0, 0, 0.5], ["Pd", "2h", 0.5, 0.5, 0.126], ["Pd", "2h", 0.5, 0.5, 0.3992]], "relaxed_in": "r²SCAN", "starting_structure": "a calculated one from the Alexandria database"}, "ground_state": {"method": "r²SCAN", "program": "our DFT code", "energy_above_hull_meV_per_atom": 12, "magnetic_order": "none"}, "notes_on_the_results": {"notes": ["The gradient at Pd1 and Pd2 is what is left of large parts that cancel. In our repeats of gradients over 0.3 × 10²¹ V/m² that passed our other checks, our DFT code's and VASP's sizes differed by over a quarter at 3 of 36 sites of Pd and 12 of 55 of Pt.", "At Zr, Pd1 and Pd2, a coarser mesh of k-points may change the gradient by up to a quarter, or by 0.04 × 10²¹ V/m² where it is small."]}, "run_times": {"this_property": ["Our DFT code, r²SCAN single point with electric field gradients (8 atoms, 2,312 k-points): 12 s on 16 vCPUs (AMD EPYC).", "Our DFT code, r²SCAN single point with electric field gradients (8 atoms, 1,176 k-points): 24 s on 4 vCPUs (AMD EPYC).", "Together these used 4.8 vCPU-minutes."]}}